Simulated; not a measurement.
{"formula": "Mg5In4Sn", "space_group": "P4/mmm", "property": "optical response and colour of a metal", "method": {"name": "r²SCAN", "program": "dft", "known_error": "In our tests on 21 metals, its reflectance near 633 nm missed the measured one by 4 percentage points in the median, but by 19 to 28 in copper, TiN and AuAl₂, and in an earlier test by 38 in VN."}, "notes": ["The spectrum is that of independent particles, without local fields or spin–orbit coupling. The free electrons' damping isn't calculated, but taken as 0.1 eV. The transitions between bands are smeared by 0.1 eV, and their lifetimes, which would smooth peaks and dips, are left out.", "A reflectance is a flat surface's at normal incidence, and the colour is that of its mirror reflection in daylight. They and ε are means over polarisations. The film is free-standing and has that mean ε, and the sunlight is AM1.5G. The sphere is far smaller than the wavelength, and a value for a range is a mean over photon energy.", "The lowest plasmon is taken as the first energy at which ε₁ rises through zero with an ε₂ under 2, or under 5 if that zero is sharp. The strongest peak of energy loss can lie far higher. Over 8 eV ε₁ often grazes zero, so the plasmon can be many eV wide, and another zero could have counted. Its energy hasn't been tested against measurement."], "structure": {"cell": {"a": 3.235, "c": 21.814}, "sites": [["Mg", "1a", 0, 0, 0], ["Mg", "2g", 0, 0, 0.1998], ["Mg", "2g", 0, 0, 0.3987], ["In", "2h", 0.5, 0.5, 0.0999], ["In", "2h", 0.5, 0.5, 0.2995], ["Sn", "1d", 0.5, 0.5, 0.5]], "relaxed_in": "r²SCAN", "starting_structure": "a calculated one from the Alexandria database"}, "values": {"unscreened_plasma_energy_of_free_electrons_eV": 8.84, "least_unscreened_plasma_energy_over_polarisations_eV": 7.27, "polarisation_of_plasmon_and_onset": "across c", "lowest_plasmon_eV": 11.78, "interband_onset_eV": null, "reflectance_percent": {"450 nm": 82, "550 nm": 85, "633 nm": 80, "650 nm": 78}, "permittivity_at_633_nm": {"ε1": -28, "ε2": 39}, "interband_ε2": {"0.5 eV": 37, "0.75 eV": 17, "1 eV": 24, "1.25 eV": 27, "1.5 eV": 13, "2 eV": 34, "3 eV": 7.2, "5 eV": 1.4}, "plasmonic_quality_−ε1/ε2_at_633_nm": 0.72, "colour_CIELAB": {"L*": 93, "a*": -2, "b*": 1, "C*": 2}, "sunlight_absorbed_by_an_opaque_piece_percent": 17, "daylight_through_a_10_nm_film_percent": 12, "width_of_hyperbolic_range_eV": 0.15, "absorption_of_a_small_sphere_in_water_um2_per_um3": {"400 to 700 nm": 6.0, "700 to 1350 nm": 2.8}, "mean_interband_ε2_from_800_to_2500_nm": 22}, "ground_state": {"method": "r²SCAN", "program": "dft", "energy_above_hull_meV_per_atom": 38, "magnetic_order": "none"}, "notes_on_the_results": {"notes": ["The free electrons' plasma energy is 8.84 eV (9.5 across c and 7.3 along c). The plasmon is given for light polarised across c, where the crystal conducts best. With the transitions between bands, the lowest plasmon lies at 11.78 eV, where that polarisation's ε₁ rises through zero and ε₂, with the free electrons' part, is 0.09.", "Up to 8 eV, the mean ε₂ of the transitions between bands has local peaks of 43 at 1.1 eV and 41 at 1.9 eV. For light polarised across c, the ε₂ of the transitions between bands is already over 1 at 0.3 eV, the lowest energy that is looked at, so no onset is given. A clear window, in which it stays under 1 just above the plasmon, is looked for only where the plasmon lies under 5 eV.", "At 633 nm, depending on the polarisation, it reflects 83% across c and 74% along c, a contrast of 9 points.", "Between 0.5 and 5 eV, a small sphere of it in water absorbs with its most prominent peak at 1.51 eV, where its cross-section for each volume is 11 μm² per μm³ and ε is −3.1 + 5.5i for the polarisation that absorbs most. By 5 eV that cross-section has risen further, to 88. The sphere's plasmon needs ε₁ near −3.5 and a small ε₂.", "From 1.58 eV to 1.73 eV the crystal is hyperbolic: ε₁ is negative for one polarisation and positive for another, and in both larger in size than ε₂. The loss matters least at 1.63 eV, where ε is −32 + 20i across c and 15 + 9.4i along c. Its lower end is set by the positive ε₁, and just beyond it ε is 5.0 + 6.1i along c. Its upper end is set by the positive ε₁, and just beyond it ε is 31 + 33i along c."]}, "run_times": {"this_property": ["r²SCAN single point with independent-particle optics (10 atoms, 256 k-points, 64-point k-mesh for the optics, 126 bands, k·p interpolation between the k-points): 1.9 min on 4 vCPUs (AMD EPYC)."]}}